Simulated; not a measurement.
{"formula": "RbLiCoI4", "space_group": "P2_1/m", "property": "magnetic ground state among collinear orders", "method": {"name": "r²SCAN+U+rVV10 (U = 2.3 eV on Co)", "program": "dft", "known_error": "On oxides and halides with a U in our tests, it told rightly whether a magnet has a net moment or is an antiferromagnet in 158 of 184, missed measured ordered moments by 0.3 μB on average, and gave an order to 10 of 11 that really have none. Its competing phases and elements may have used any of our builds. Put on one zero, their energies agreed within 0.13 meV per atom in nine of ten, but about one magnetic run in fifty ended in another state."}, "notes": ["The moments are spins alone, and a site's is that within a sphere whose radius is about 0.4 of its atom's shortest bond.", "A label such as I1 counts that element's sites, in the structure's order.", "The values with spin–orbit coupling rest on a further run, with no atom moved and the spins started along c. All the others leave it out.", "In our tests on five chlorides and bromides, the gap in r²SCAN with a U was up to 1.5 eV too narrow."], "caution": "Some of these results are doubtful; see the notes after them.", "structure": {"cell": {"a": 6.841, "b": 8.013, "c": 9.842, "beta": 106.05}, "sites": [["Rb", "2e", 0.2694, 0.25, 0.4326], ["Li", "2e", 0.3562, 0.25, 0.9932], ["Co", "2e", 0.7086, 0.25, 0.8143], ["I", "2e", 0.8465, 0.25, 0.5943], ["I", "2e", 0.9859, 0.25, 0.0541], ["I", "4f", 0.4479, 0.003, 0.7878]], "relaxed_in": "r²SCAN+U+rVV10 (U = 2.3 eV on Co)", "starting_structure": "a calculated one from the Alexandria database"}, "values": {"magnetic_order": "antiferromagnetic", "kind_of_order_is_decided_in_this_method": true, "net_moment_μB_per_formula_unit": 0.0, "site_moments_μB": {"Co": [2.58, -2.58], "I1": [0.04, -0.04], "I2": [0.03, -0.03], "I3": [0.04, -0.04]}, "with_spin_orbit": {"sizes_of_spin_moments_μB": {"Co": 2.57}}, "without_it_on_the_same_k_points": {"sizes_of_spin_moments_μB": {"Co": 2.58}}, "list_of_orders": [{"order": "spins opposed in all of the Co–Co pairs at 6.10 Å, none at 6.58 Å, all at 6.84 Å and all at 7.26 Å", "energy_meV_per_magnetic_atom": -2.5}, {"order": "the ground state's order (spins opposed in all of the Co–Co pairs at 6.10 Å, all at 6.58 Å, none at 6.84 Å and all at 7.26 Å)", "energy_meV_per_magnetic_atom": -2.3}, {"order": "spins opposed in half of the Co–Co pairs at 6.10 Å, half at 6.58 Å, none at 6.84 Å and half at 7.26 Å", "energy_meV_per_magnetic_atom": -2.2}, {"order": "spins opposed in half of the Co–Co pairs at 6.10 Å, half at 6.58 Å, all at 6.84 Å and half at 7.26 Å", "energy_meV_per_magnetic_atom": -2.2}, {"order": "parallel spins", "energy_meV_per_magnetic_atom": 0}]}, "ground_state": {"method": "r²SCAN+U+rVV10", "program": "dft", "energy_above_hull_meV_per_atom": 31}, "notes_on_the_results": {"notes": ["By their coarse meshes of k-points, the list's energies can be several meV off.", "The crystal's relaxation moved far from the starting structure.", "Spins are opposed in all of the Co–Co pairs at 6.10 Å and in all at 6.58 Å. The spins form alternating (010) layers, 4.0 Å apart. With its spins parallel, the net moment is 3.00 μB per formula unit, which counts the spin outside the spheres too.", "This is the lowest state found from 11 collinear starts. The list's distances and energies, per Co, are from rougher runs with fewer k-points, on the structure relaxed from parallel spins. With the full k-points, and relaxed only where that promised a gain, this state lies 2.3 meV per Co below parallel spins. Relaxing this order promised next to no gain, so its structure is the one to which the parallel start relaxed. The order that is lowest in the list has no final run to set against this one, so the pattern of the opposed spins is in doubt. The list leaves out further states, from −2.1 up.", "The electrons with a U may settle in several states, and this is the lowest that a search found in this cell."]}}